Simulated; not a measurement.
{"material": "amorphous In₇₆Ga₂₄ oxide", "family": "amorphous oxide semiconductors", "design": {"base": "In", "second": "Ga", "second_percent": 24, "third": null, "third_percent": 0, "fourth": null, "fourth_percent": 0}, "nominal_atomic_percent": {"Ga": 9.6, "In": 30.4, "O": 60.0}, "method": "One cell of this glass, which learned potentials quenched from the melt and DFT then relaxed. One cell's values scatter about the glass's. Springs kept the hot anions from pairing. So fast a quench leaves more disorder than a real glass has, and the composition may really crystallise or unmix. VASP then calculated the cells in r²SCAN+rVV10 at one k-point, without spin. A cell counts as relaxed if no force is over 0.15 eV/Å. A learned potential proposes how the ions follow a strain or a field, and directions in which it slides are pinned. That can leave one cell's modulus a fifth too high. The moduli are Voigt's averages, an upper bound. Neighbours are counted within 1.32 times the cation's usual distance to its three nearest anions, and their means are over the cations. The mean bond length averages each kind of bond's median. The formation energy is from the elements' crystals and molecules, whose runs had their own cutoff and k-meshes, with no correction. The electrons' responses are plain r²SCAN's. ε∞ is from our DFT code, by perturbation theory on a 3×3×3 mesh, with the cells as VASP had relaxed them. The ions' part of κ is VASP's, with Born charges from a finite field at one k-point. The spectrum is VASP's, of independent electrons on a 3×3×3 mesh, with the empty bands raised by HSE06's shift. Tauc's line is fitted where α is 30,000 to 200,000 per cm, and no gap is given where it ends well below the cells' lowest transitions. The index is at 633 nm, from our DFT code's ε∞, with that spectrum's dispersion.", "check_against_measurements": {"summary": "Against measurements on dense films and bulk glasses of oxides and oxynitrides, this method's mean error, and its root-mean-square error in a change, were: density 1% low and 5% (45 cases); Young's modulus 18% low and 21% (29 cases); index 1% high and 3% (34 cases); dielectric constant κ 3% low and 37% (76 cases); Tauc gap 13% low and 23% (31 cases, and 1 with no value). Over amorphous materials of all sorts, they were 1% high and 2% for 50 bond lengths, and 1% high and 13% for 53 coordination numbers. No formation energy or thermal conductivity was compared. Those cases had ε∞ from VASP's finite field at one k-point, so the index and κ with our DFT code's ε∞ haven't been compared with measurements.", "properties": {"density": {"bar": "met", "least_change_taken_as_resolved": "12%"}, "Young's modulus": {"bar": "missed, with an error in a change of 21% (23% among films), against a bar of 11% and 64% for predicting no change", "least_change_taken_as_resolved": "26%"}, "refractive index": {"bar": "missed, with an error in a change of 4.1% among films, against a bar of 3.5% and 19% for predicting no change", "least_change_taken_as_resolved": "7%"}, "dielectric constant κ": {"bar": "missed, with an error in a change of 37% (45% among films), against a bar of 15% and 90% for predicting no change", "least_change_taken_as_resolved": "57%"}, "mean bond length": {"bar": "missed, with an error in a change of 2.7% among films, against a bar of 2% and 22% for predicting no change", "least_change_taken_as_resolved": "4%"}, "mean coordination number": {"bar": "missed, with an error in a change of 13% (15% among films), against a bar of 10% and 69% for predicting no change", "least_change_taken_as_resolved": "17%"}}}, "atoms_in_the_cell": {"Ga": 9, "In": 31, "O": 60}, "density_g_per_cm3": 6.598, "youngs_modulus_gpa": 107.259, "mean_coordination": 5.45, "mean_bond_length_angstrom": 2.117, "formation_energy_ev_per_atom": -1.833, "static_dielectric_constant": 14.503, "refractive_index": 2.153, "bulk_modulus_gpa": 112.102, "shear_modulus_gpa": 40.006, "electronic_dielectric_constant": 4.356, "hse06_gap_between_levels_at_gamma_ev": 2.127, "failures": [], "structure_from_the_learned_potential": {"cubic_cell_side_angstrom": 10.927, "positions_angstrom": {"Ga": [[9.461, 0.284, 10.167], [6.551, 9.691, 7.96], [9.532, 2.199, 4.402], [3.493, 4.063, 7.349], [8.688, 1.383, 1.744], [5.37, 6.519, 8.179], [10.134, 7.485, 6.27], [6.293, 0.796, 0.02], [1.625, 10.478, 10.657]], "In": [[1.976, 1.169, 5.613], [8.044, 5.185, 6.589], [2.141, 6.766, 5.431], [4.607, 9.039, 10.497], [7.569, 6.055, 10.864], [4.737, 1.409, 8.18], [2.584, 2.948, 0.035], [0.494, 6.668, 2.809], [4.506, 9.8, 5.709], [9.885, 8.279, 9.342], [1.008, 1.131, 2.717], [2.568, 6.473, 10.121], [10.695, 5.362, 8.787], [10.397, 3.819, 0.814], [8.305, 3.015, 8.937], [6.572, 2.103, 5.73], [1.854, 9.608, 7.607], [4.433, 0.655, 2.555], [8.609, 4.983, 3.5], [9.456, 10.733, 6.923], [5.95, 3.246, 2.573], [2.36, 9.097, 2.83], [5.213, 5.45, 4.853], [0.356, 4.128, 5.897], [5.299, 3.956, 10.442], [0.595, 2.167, 8.509], [4.565, 6.51, 1.918], [2.53, 3.814, 3.45], [7.313, 8.139, 4.672], [10.205, 9.481, 3.741], [7.393, 8.976, 1.199]], "O": [[6.004, 7.534, 0.645], [8.644, 6.527, 5.013], [0.872, 3.903, 10.037], [8.248, 8.948, 3.018], [1.885, 3.048, 6.977], [7.323, 3.398, 7.214], [3.314, 0.18, 6.907], [10.893, 8.729, 7.555], [9.154, 6.607, 7.781], [9.83, 1.81, 0.331], [6.134, 6.084, 6.585], [5.481, 10.327, 1.111], [9.089, 3.006, 2.717], [2.632, 9.394, 9.547], [1.297, 3.051, 1.781], [3.305, 7.798, 0.694], [1.218, 10.478, 4.183], [3.534, 4.993, 0.344], [5.526, 8.257, 8.746], [0.29, 7.68, 4.717], [0.568, 6.867, 9.925], [10.17, 3.65, 7.758], [5.484, 10.763, 9.46], [9.864, 5.572, 1.941], [3.003, 8.416, 6.327], [0.447, 2.295, 4.626], [8.345, 9.735, 8.47], [3.332, 5.032, 5.662], [2.683, 7.059, 3.271], [10.806, 10.002, 10.26], [6.486, 2.282, 9.757], [9.457, 1.267, 8.635], [4.112, 9.871, 3.695], [4.691, 2.839, 6.598], [4.344, 4.635, 3.028], [0.408, 8.609, 2.128], [1.784, 1.247, 9.944], [6.226, 8.837, 6.238], [6.334, 5.401, 9.314], [3.806, 3.099, 9.118], [8.035, 10.781, 0.298], [8.662, 7.772, 10.894], [6.823, 4.177, 4.314], [0.595, 0.446, 7.117], [9.028, 4.569, 10.209], [6.444, 4.775, 1.185], [6.075, 0.35, 6.926], [9.162, 9.122, 5.589], [0.631, 6.014, 6.803], [4.397, 2.273, 1.034], [2.265, 10.802, 1.452], [9.864, 0.56, 2.939], [3.613, 5.824, 8.336], [1.045, 5.054, 4.085], [5.711, 1.623, 3.907], [6.946, 1.757, 1.506], [9.339, 3.972, 5.195], [5.781, 7.044, 3.646], [8.548, 1.159, 5.515], [2.884, 1.777, 3.733]]}}, "structure_relaxed_by_dft": {"cubic_cell_side_angstrom": 10.901, "positions_angstrom": {"Ga": [[9.419, 0.252, 10.117], [6.536, 9.683, 7.962], [9.51, 2.174, 4.373], [3.464, 4.063, 7.329], [8.682, 1.352, 1.718], [5.354, 6.516, 8.145], [10.103, 7.462, 6.262], [6.242, 0.831, 0.031], [1.641, 10.438, 10.626]], "In": [[1.971, 1.159, 5.603], [8.025, 5.165, 6.594], [2.127, 6.771, 5.424], [4.615, 9.029, 10.503], [7.566, 6.054, 10.843], [4.718, 1.426, 8.16], [2.577, 2.948, 0.023], [0.492, 6.649, 2.783], [4.51, 9.788, 5.708], [9.863, 8.247, 9.323], [1.009, 1.117, 2.697], [2.571, 6.555, 10.102], [10.67, 5.338, 8.784], [10.356, 3.786, 0.83], [8.262, 3.009, 8.913], [6.551, 2.101, 5.697], [1.851, 9.583, 7.601], [4.396, 0.647, 2.559], [8.594, 4.971, 3.496], [9.423, 10.715, 6.903], [5.937, 3.24, 2.552], [2.393, 9.038, 2.784], [5.185, 5.414, 4.838], [0.337, 4.115, 5.885], [5.281, 3.973, 10.398], [0.576, 2.149, 8.499], [4.575, 6.461, 1.899], [2.5, 3.812, 3.462], [7.3, 8.107, 4.677], [10.199, 9.45, 3.744], [7.371, 8.966, 1.222]], "O": [[5.984, 7.531, 0.633], [8.642, 6.501, 5.027], [0.851, 3.864, 10.01], [8.246, 8.912, 3.026], [1.859, 3.034, 6.969], [7.275, 3.385, 7.192], [3.31, 0.181, 6.911], [10.878, 8.697, 7.542], [9.116, 6.599, 7.8], [9.885, 1.755, 0.335], [6.118, 6.076, 6.547], [5.483, 10.324, 1.141], [9.094, 3.007, 2.679], [2.626, 9.283, 9.538], [1.304, 3.039, 1.769], [3.294, 7.834, 0.771], [1.233, 10.443, 4.165], [3.518, 5.033, 0.328], [5.515, 8.243, 8.745], [0.284, 7.665, 4.698], [0.558, 6.845, 9.928], [10.115, 3.651, 7.735], [5.446, 10.743, 9.45], [9.818, 5.575, 1.915], [3.011, 8.401, 6.324], [0.455, 2.286, 4.606], [8.337, 9.742, 8.499], [3.291, 5.019, 5.636], [2.683, 6.998, 3.279], [10.794, 9.967, 10.225], [6.432, 2.283, 9.69], [9.423, 1.277, 8.605], [4.111, 9.831, 3.696], [4.664, 2.839, 6.55], [4.326, 4.59, 3.018], [0.423, 8.595, 2.109], [1.843, 1.218, 9.877], [6.22, 8.814, 6.243], [6.342, 5.398, 9.276], [3.785, 3.126, 9.083], [8.012, 10.771, 0.33], [8.636, 7.779, 10.88], [6.806, 4.145, 4.303], [0.585, 0.438, 7.098], [8.995, 4.542, 10.206], [6.394, 4.811, 1.183], [6.072, 0.364, 6.921], [9.126, 9.099, 5.591], [0.623, 6.0, 6.798], [4.404, 2.251, 0.988], [2.298, 10.784, 1.445], [9.835, 0.551, 2.958], [3.592, 5.835, 8.314], [0.983, 5.026, 4.056], [5.753, 1.574, 3.854], [6.979, 1.864, 1.422], [9.299, 3.939, 5.18], [5.802, 6.993, 3.619], [8.517, 1.151, 5.505], [2.89, 1.776, 3.73]]}}, "run_times": ["r²SCAN response to a field in our DFT code, 4 runs (100 atoms): 27 to 32 s each on one H100."]}